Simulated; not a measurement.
{"formula": "Al2O3", "space_group": "Pna2_1", "property": "spontaneous polarisation and its reversal", "method": {"name": "r²SCAN, by the Berry phase along a path from a relaxed non-polar structure, at 0 K", "program": "The DFT code, with our own scripts for that structure, the path, the branch and the barrier", "known_error": "In our tests on 22 ferroelectric phases, the polarisation at 0 K was typically 28% from the one measured at finite temperature and usually too high, by half or more in all five with barriers under 5 meV per atom. At worst it was 6.6 times the measured one in SrBi₂Ta₂O₉ and 3.5 times in Sn₂P₂S₆, or 1.9 and 2.3 times other published values, which we took up only after seeing those misses. No measurement tests the barrier or the field."}, "notes": ["The polarisation is the change from the reference, a non-polar structure halfway to the reversed crystal, on the one branch that the Berry phase follows over 8 points of a path from there to the crystal, which are interpolated and not relaxed. It is the charge that this route carries, and one that moves other atoms, or turns whole molecules, can give another size or the opposite sign.", "The reference was relaxed with its symmetry held, and is given with its own axes, origin and order of sites.", "The reference is the top of the path. Another route could be easier.", "The ideal field comes from the path's steepest slope of the energy against the polarisation, with the whole crystal turning over at once. Real crystals switch at far lower fields, by moving the walls between domains, if they don't break down first.", "The remaining notes are on the crystal's structure and ground state.", "A real form can lie above another if it is made at high pressure or temperature. DFT can also misrank two forms, as r²SCAN puts rutile above anatase, and hcp Co above bcc.", "The gap in r²SCAN is typically 20 to 30% too narrow, by our tests."], "structure": {"cell": {"a": 4.837, "b": 8.311, "c": 8.937}, "sites": [["Al", "4a", 0.1733, 0.0305, 0], ["Al", "4a", 0.1838, 0.66, 0.0098], ["Al", "4a", 0.1862, 0.346, 0.788], ["Al", "4a", 0.1771, 0.3476, 0.2007], ["O", "4a", 0.0206, 0.8243, 0.1288], ["O", "4a", 0.0214, 0.4881, 0.6353], ["O", "4a", 0.0186, 0.1685, 0.1411], ["O", "4a", 0.1566, 0.6686, 0.3742], ["O", "4a", 0.1568, 0.999, 0.4053], ["O", "4a", 0.1566, 0.3388, 0.3996]], "relaxed_in": "r²SCAN", "starting_structure": "a measured one from the Crystallography Open Database"}, "values": {"spontaneous_polarisation_μC_per_cm2": 27.3, "switching_barrier_upper_bound_meV_per_atom": 30.1, "polar_well_depth_upper_bound_meV_per_atom": 30.1, "ideal_switching_field_upper_bound_MV_per_cm": 30.5, "its_components_along_the_axes_μC_per_cm2": {"c": -27.3}, "quanta_between_branches_μC_per_cm2": {"c": 39.9}, "shifts_along_the_polarisation_Å": {"Al1": 0.13, "Al2": 0.04, "Al3": 0.21, "Al4": 0.14, "O1": -0.02, "O2": -0.08, "O3": 0.05, "O4": 0.06, "O5": -0.03, "O6": 0.02}, "reference_band_gap_eV": 5.81, "reference_energy_above_the_crystal_meV_per_atom": 30.1, "reference_structure": {"space_group": "Pbcn", "cell": {"a": 9.057, "b": 8.417, "c": 4.773}, "sites": [["Al", "4c", 0, 0.0913, 0.25], ["Al", "4c", 0, 0.7204, 0.25], ["Al", "8d", 0.2026, 0.4014, 0.2396], ["O", "8d", 0.1125, 0.0851, 0.591], ["O", "8d", 0.1123, 0.2443, 0.0671], ["O", "8d", 0.133, 0.4193, 0.5865]]}}, "ground_state": {"method": "r²SCAN", "program": "dft", "energy_above_hull_meV_per_atom": 24, "magnetic_order": "none"}, "notes_on_the_results": {"notes": ["The shifts of the crystal's sites run from the reference to the crystal, and are measured from the mean of the O atoms. The largest shift in any direction is 0.44 Å, of O.", "The path has a gap at every point that was calculated.", "Of six possible references that were found, DFT was given only the one that a learned potential, PET-OMat, chose after relaxing each itself. No value here is the potential's.", "The remaining notes are on the crystal's structure and ground state.", "The crystal lies 24 meV per atom above another structure of this formula, a measured one (COD 2300448) in space group R-3c."]}, "run_times": {"this_property": ["The learned potential PET-OMat, screening of polarisation-switching paths (40 atoms, 6 paths): 42 s on 4 vCPUs (AMD EPYC).", "r²SCAN relaxation (40 atoms, 24 k-points, 8 steps): 40 s on 16 vCPUs (Intel Xeon).", "r²SCAN single point (40 atoms, 108 k-points): 9 s on 16 vCPUs (Intel Xeon).", "r²SCAN single point with band energies (40 atoms, 24 k-points, bands at 52 k-points): 17 s on 16 vCPUs (Intel Xeon).", "r²SCAN single point with band energies (40 atoms, 24 k-points, bands at 4 k-points): 18 s on 4 vCPUs (Intel Xeon).", "r²SCAN single point with Berry-phase polarisation, 8 runs (40 atoms, 54 k-points): 69 s to 2.9 min each on 4 vCPUs, summing to 17 min.", "Together these used 91 vCPU-minutes."]}}